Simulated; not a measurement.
{"formula": "V6PtGa5", "space_group": "Immm", "property": "magnetic ordering temperature, exchange couplings and magnons", "method": {"name": "r²SCAN linear response, with a classical Monte Carlo", "program": "The DFT code and UppASD 6.0.2"}, "notes": ["The spins are turned slightly, with all the electrons free to relax, and the energy is mapped on E = −Σ J e·e over pairs of unit vectors, so a positive J favours parallel spins.", "The Curie–Weiss temperature is much rougher than an ordering temperature, and can have the wrong sign where couplings compete.", "A coupling's neighbours are the number of such pairs that an atom of its first site has, on average.", "An element's sites are numbered as they come in the structure.", "The values leave out spin–orbit coupling.", "The remaining notes are on the crystal's structure and ground state.", "r²SCAN can give a metal moments that are too large, or that the real one lacks, and can choose the wrong order.", "r²SCAN's large moments on V made several metals' volumes over 5% too large in our tests."], "caution": "Some of these results are doubtful; see the notes after them.", "structure": {"cell": {"a": 3.715, "b": 7.96, "c": 11.6}, "sites": [["V", "4g", 0, 0.2607, 0], ["V", "8l", 0, 0.2438, 0.3314], ["Pt", "2b", 0, 0.5, 0.5], ["Ga", "2c", 0.5, 0.5, 0], ["Ga", "4i", 0, 0, 0.1553], ["Ga", "4j", 0.5, 0, 0.3298]], "relaxed_in": "r²SCAN", "starting_structure": "a calculated one from the Alexandria database"}, "values": {"neel_temperature_K": 1390, "mean_field_temperature_K": 1880, "curie_weiss_temperature_K": -1710, "model_keeps_the_order": true, "magnon_bandwidth_meV": 663, "fastest_magnon_speed_km_per_s": 190, "slowest_magnon_speed_km_per_s": 140, "mean_spins_with_what_they_induce_μB": {"V1": 1.67, "V2": 1.67}, "chief_couplings": [{"pair": "V2–V2", "distance_Å": 2.65, "neighbours": 2, "spins": "opposed", "J_meV": -103.4}, {"pair": "V2–V2", "distance_Å": 3.71, "neighbours": 2, "spins": "parallel", "J_meV": -17.4}, {"pair": "V2–V2", "distance_Å": 3.91, "neighbours": 1, "spins": "parallel", "J_meV": -12.6}, {"pair": "V2–V2", "distance_Å": 4.78, "neighbours": 4, "spins": "parallel", "J_meV": 9.5}, {"pair": "V1–V2", "distance_Å": 2.7, "neighbours": 4, "spins": "opposed", "J_meV": -91.5}, {"pair": "V1–V2", "distance_Å": 3.85, "neighbours": 2, "spins": "parallel", "J_meV": -12.9}, {"pair": "V1–V2", "distance_Å": 4.7, "neighbours": 4, "spins": "parallel", "J_meV": 11.0}, {"pair": "V1–V2", "distance_Å": 5.35, "neighbours": 4, "spins": "parallel", "J_meV": 13.9}, {"pair": "V1–V1", "distance_Å": 3.71, "neighbours": 2, "spins": "parallel", "J_meV": -10.4}, {"pair": "V1–V1", "distance_Å": 3.81, "neighbours": 1, "spins": "opposed", "J_meV": -8.5}]}, "ground_state": {"method": "r²SCAN", "program": "dft", "energy_above_hull_meV_per_atom": 0, "magnetic_order": "antiferromagnetic"}, "notes_on_the_results": {"notes": ["The state that began with all its spins parallel has lost its moments, and lies 138 meV per spin above this order in r²SCAN, which is far less than parallel spins do in the model. So its spins don't follow the model, and none of these values can be relied on.", "In this calculation it is a metal.", "All of one atom's couplings add up to: V1 +466, V2 +495 meV. In such a sum each counts as positive where it favours this order. The model fades them out between 12 and 24 Å, and each sum is of the faded ones, though the chief couplings are given whole. In the model, parallel spins lie 464 meV per spin above this order, with the structure held.", "In the model this order is stable against every small turn, so no spiral, canting or other order lies lower.", "The magnons are from linear spin-wave theory without anisotropy. The higher magnons would be broadened by the electrons' spin flips.", "The response is on a k-mesh of 675 points, with a smearing of 0.1 eV.", "A metal's distant couplings converge slowly. In our test on 142 metals of up to 16 atoms, by the force theorem, a k-mesh 1.5 times as fine, with the couplings faded out by 36 Å, changed the mean-field temperature by a median 1%. It changed those stiffnesses and magnon speeds that we would give as values by a median 3%, and one in ten by over 14%, and it reversed the order's stability against small turns in 9 of the metals."]}, "run_times": {"this_property": ["r²SCAN single point (12 atoms, 96 k-points, spin-polarised, light settings): 21 s on 4 vCPUs (AMD EPYC).", "r²SCAN single point with exchange couplings (12 atoms, 675 k-points, spin-polarised): 21 min on 16 vCPUs (Intel Xeon).", "UppASD, classical Heisenberg Monte Carlo temperature scan with the model's ground state and spin waves (6 spins and 6,024 couplings per cell, supercells of some thousands of spins): 6.4 min on 4 vCPUs (AMD EPYC).", "Together these used 6.2 vCPU-hours."]}}